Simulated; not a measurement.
{"formula": "C16H20MnN8O6", "space_group": "P-1", "property": "magnetic ground state among collinear orders", "method": {"name": "r²SCAN+rVV10", "program": "dft", "known_error": "On insulators without a U in our tests, it told rightly whether a magnet has a net moment or is an antiferromagnet in 124 of 135, missed measured ordered moments by 0.4 μB on average, and gave an order to 9 of 22 that really have none. Its competing phases and elements may have used any of our builds. Put on one zero, their energies agreed within 0.13 meV per atom in nine of ten, but about one magnetic run in fifty ended in another state."}, "notes": ["The moments are spins alone, and a site's is that within a sphere whose radius is about 0.4 of its atom's shortest bond.", "r²SCAN makes azides too stable beside N₂. So an azide can seem stable though the real one would release energy by giving off N₂.", "Without a U, the gap in r²SCAN+rVV10 of a compound with moments on an open d shell can be several times too narrow."], "caution": "Some of these results are doubtful; see the notes after them.", "structure": {"cell": {"a": 5.255, "b": 9.573, "c": 10.326, "alpha": 68.46, "beta": 74.71, "gamma": 79.72}, "sites": [["Mn", "1a", 0, 0, 0], ["C", "2i", 0.0482, 0.6378, 0.8097], ["C", "2i", 0.122, 0.5122, 0.9386], ["C", "2i", 0.1455, 0.1046, 0.673], ["C", "2i", 0.3065, 0.6542, 0.5706], ["C", "2i", 0.3332, 0.1907, 0.5409], ["C", "2i", 0.3588, 0.1656, 0.413], ["C", "2i", 0.4413, 0.7733, 0.7009], ["C", "2i", 0.5001, 0.7154, 0.4529], ["O", "2i", 0.0527, 0.9379, 0.342], ["O", "2i", 0.2177, 0.0773, 0.7884], ["O", "2i", 0.2582, 0.0946, 0.0741], ["N", "2i", 0.2042, 0.5982, 0.273], ["N", "2i", 0.2299, 0.6915, 0.1612], ["N", "2i", 0.2552, 0.7864, 0.0463], ["N", "2i", 0.2758, 0.6871, 0.6903], ["H", "2i", 0.0424, 0.2633, 0.1606], ["H", "2i", 0.0894, 0.3994, 0.2306], ["H", "2i", 0.192, 0.4079, 0.9143], ["H", "2i", 0.1655, 0.5835, 0.572], ["H", "2i", 0.2435, 0.0309, 0.175], ["H", "2i", 0.2307, 0.0932, 0.4051], ["H", "2i", 0.2818, 0.5436, 0.9695], ["H", "2i", 0.4393, 0.1245, 0.0304], ["H", "2i", 0.3998, 0.793, 0.8017], ["H", "2i", 0.5113, 0.695, 0.3552]], "relaxed_in": "r²SCAN+rVV10", "starting_structure": "a measured one from the Crystallography Open Database"}, "values": {"magnetic_order": "ferromagnetic", "kind_of_order_is_decided_in_this_method": false, "net_moment_μB_per_formula_unit": 5.0, "magnetisation_T": 0.13, "site_moments_μB": {"Mn": 4.1}, "list_of_orders": [{"order": "spins opposed in none of the Mn–Mn pairs at 5.26 Å, none at 9.57 Å and all at 10.28 Å", "energy_meV_per_magnetic_atom": -0.1}, {"order": "spins opposed in none of the Mn–Mn pairs at 5.26 Å, all at 9.57 Å and all at 10.28 Å", "energy_meV_per_magnetic_atom": -0.1}, {"order": "spins opposed in none of the Mn–Mn pairs at 5.26 Å, all at 9.57 Å and none at 10.28 Å", "energy_meV_per_magnetic_atom": -0.1}, {"order": "parallel spins", "energy_meV_per_magnetic_atom": 0}, {"order": "spins opposed in all of the Mn–Mn pairs at 5.26 Å, all at 9.57 Å and all at 10.28 Å", "energy_meV_per_magnetic_atom": 0.1}]}, "ground_state": {"method": "r²SCAN+rVV10", "program": "dft", "energy_above_hull_meV_per_atom": 247}, "notes_on_the_results": {"notes": ["By their coarse meshes of k-points, the list's energies can be several meV off.", "The lowest orders that were compared lie within 1 meV per magnetic atom of each other, so in this method the crystal would order only below about 10 K, if at all, unless other pairs of spins couple more strongly.", "Its volume ends 6% smaller than in the measured structure from which it began. The calculation leaves out thermal and zero-point expansion.", "The magnetic order is undecided, since the lowest states are too close to rank with confidence. One of them has opposed spins and no net moment, and the values are for another.", "No state is clearly lower than this one, of those found from 12 collinear starts. The list's distances and energies, per Mn, are from rougher runs with fewer k-points, on the structure relaxed from parallel spins. With the full k-points, and relaxed only where that promised a gain, the best other state lies 0.1 meV per Mn lower. That is so slight that parallel spins are shown by convention. The list leaves out further states, from +0.1 up.", "Other spin states of Mn were relaxed from the one that is given, of a net 5 μB per Mn, with any net moment held. They kept its symmetry, so another distortion could lower them. The state of 3 μB lies 517 meV per Mn higher, and has no gap, so it may well need such a distortion. Holding a net 1 μB per Mn in place of 5 costs 1.9 eV with no atom moved, so that wasn't relaxed."]}}